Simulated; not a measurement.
{"formula": "Ti4CSb2", "space_group": "Pbam", "property": "electric field gradients and quadrupole couplings", "method": {"name": "r²SCAN", "program": "dft", "known_error": "In our tests on 74 crystals, 83 quadrupole couplings of various elements lay typically 10% from the measured ones, and within 25% four times in five, though small ones can be far off."}, "notes": ["The gradients are for atoms at rest. Vzz is the tensor's principal value of largest size. A coupling is the size of eQVzz/h, for the isotope's tabulated quadrupole moment Q (Stone, IAEA, INDC(NDS)-0833, 2021). A site's number counts its element's sites in the structure's order.", "Spin–orbit coupling is left out, which can move the gradients at and beside Sb. In our tests it moved some heavy elements' by next to nothing, and Bi's in Bi₂Se₃ by over half."], "caution": "Some of these results are doubtful; see the notes after them.", "values": {"sites": {"Ti1": {"Vzz_1e21_V_per_m2": -4.73, "asymmetry": 0.12, "isotope": "49Ti", "quadrupole_coupling_size_MHz": 28.3, "highest_NQR_line_MHz": 6.04}, "Ti2": {"Vzz_1e21_V_per_m2": 2.98, "asymmetry": 0.43, "isotope": "49Ti", "quadrupole_coupling_size_MHz": 17.8, "highest_NQR_line_MHz": 3.74}, "C": {"Vzz_1e21_V_per_m2": -1.14, "asymmetry": 0.12}, "Sb": {"Vzz_1e21_V_per_m2": -12.7, "asymmetry": 0.35, "Vzz_axis": "at 49° to its shortest bond (to Ti)", "isotope": "121Sb", "quadrupole_coupling_size_MHz": 166, "highest_NQR_line_MHz": 48.7}}}, "structure": {"cell": {"a": 7.03, "b": 10.153, "c": 3.375}, "sites": [["Ti", "4g", 0.1273, 0.1822, 0], ["Ti", "4h", 0.1739, 0.9348, 0.5], ["C", "2a", 0, 0, 0], ["Sb", "4h", 0.0646, 0.6519, 0.5]], "relaxed_in": "r²SCAN", "starting_structure": "a calculated one from the Alexandria database"}, "ground_state": {"method": "r²SCAN", "program": "dft", "energy_above_hull_meV_per_atom": 53, "magnetic_order": "none"}, "notes_on_the_results": {"notes": ["By Löwdin's projections, Sb's p orbital along the axis of Vzz holds 1.34 electrons, and the two across it 1.21 each on average. These counts move charge from anions to cations, so they compare only between sites with like neighbours, and to about 0.03 electron. In our tests an imbalance of under 0.2 electron followed the gradient poorly.", "At Ti1, Ti2 and C, a coarser mesh of k-points may change the gradient by up to a quarter, or by 0.04 × 10²¹ V/m² where it is small."]}, "run_times": {"this_property": ["r²SCAN single point with electric field gradients, 2 runs (14 atoms): 15 s (384 k-points) and 28 s (784 k-points) on 16 vCPUs (Intel Xeon).", "r²SCAN single point (14 atoms, 384 k-points): 25 s on 16 vCPUs (Intel Xeon).", "Together these used 18 vCPU-minutes."]}}